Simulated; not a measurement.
{"formula": "CeRh3", "space_group": "Pm-3m", "property": "pair of antisites", "of": {"defect": "Ce and Rh on each other's sites", "charge": 0}, "method": {"name": "r²SCAN supercell, relaxed in a fixed cell", "program": "dft", "known_error": "It wasn't checked against measurement; in our tests larger cells changed it by up to 0.52 eV, and may change it by more where the two atoms aren't neighbours or leave their sites."}, "notes": ["Two nearby atoms of unlike elements, from among Ce and Rh, were exchanged in a supercell of 48 atoms that repeats every 9.9 Å, and all atoms were relaxed in the fixed cell.", "The remaining notes are on the crystal's structure and ground state.", "r²SCAN leaves the 4f electron of trivalent Ce at the Fermi level, which can make an insulator a metal. A partly filled 4f shell has several states in r²SCAN, and a calculation can end in one that is up to 0.1 eV per atom above the lowest."], "caution": "Some of these results are doubtful; see the notes after them.", "structure": {"cell": {"a": 4.032}, "sites": [["Ce", "1a", 0, 0, 0], ["Rh", "3c", 0, 0.5, 0.5]], "relaxed_in": "r²SCAN", "starting_structure": "a measured one from the Crystallography Open Database"}, "values": {"energy_to_exchange_two_nearby_atoms_eV": 2.83}, "ground_state": {"method": "r²SCAN", "program": "dft", "energy_above_hull_meV_per_atom": 0, "magnetic_order": "none"}, "notes_on_the_results": {"notes": ["Those differ slightly, which adds to the error of any difference between the runs, and can by itself fail a check.", "The pair is Ce–Rh (2.85 Å), whose exchange takes 2.83 eV.", "The mean distance to the atoms that were nearest to each site goes from 2.85 to 2.76 Å with Rh on Ce's site (11 Rh and 1 Ce) and from 2.85 to 2.91 Å with Ce on Rh's site (9 Rh and 3 Ce, which end at 2.70 to 3.22 Å). Those atoms are each site's nearest before the swap, and needn't be so afterwards.", "A learned potential (PET-OMat) gave DFT its first guess, and found no other low minimum by pushing the atoms around this pair, leaving aside any in which it goes back.", "The remaining notes are on the crystal's structure and ground state.", "Learned potentials relaxed some other structures of this formula and put them higher, and DFT didn't calculate them, so one may still be lower."]}, "run_times": {"this_property": ["The learned potential PET-OMat, relaxations of a supercell with an antisite pair (48 atoms, 1 defect position): 17 s on 16 vCPUs (Intel Xeon).", "r²SCAN relaxation in a fixed cell, 2 runs (48 atoms, 3×3×3 k-mesh, 4 steps): 46 to 73 s each on 16 vCPUs (AMD EPYC).", "r²SCAN single point, 3 runs (48 atoms): from 88 s (3×3×3 k-mesh, spin-polarised) to 10 min (192 k-points) on 16 vCPUs (AMD EPYC), summing to 14 min.", "r²SCAN single point, 2 runs (4 atoms): 9 s (324 k-points) and 31 s (2,304 k-points) on 4 vCPUs (AMD EPYC).", "r²SCAN single point (48 atoms, 3×3×3 k-mesh, spin-polarised): 61 min on 32 vCPUs (Intel Xeon).", "Together these used 37 vCPU-hours.", "Its runs, timed or not, include those on the perfect crystal."]}}